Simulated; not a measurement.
{"formula": "GeP", "space_group": "R-3m", "property": "one free layer's structure and bands, and the energy to peel it off the crystal", "method": {"name": "r²SCAN+rVV10, with HSE06 for the gap that is marked so", "program": "dft", "known_error": "In our tests its exfoliation energies lay within the wide scatter of measurements for three crystals and 35% under the one measurement for a fourth, the gaps of 11 monolayers were on average a fifth narrower than tunnelling spectra give on a substrate (which itself narrows them), and the ionisation energies of three dichalcogenides were within 0.15 eV of the usual values on a substrate, so that with the narrow gaps their affinities came out 0.4 to 0.6 eV too large, while wide-gap BN's ionisation energy was 1.5 eV too small. Those tests were all without HSE06."}, "notes": ["Here k is in the reciprocal vectors of the layer's cell.", "The layer's values leave out spin–orbit coupling.", "The layer was relaxed with about 14 Å of vacuum between its images, keeping its symmetry, and wasn't tested for distortions or unstable vibrations. Its cell is converged to about 0.3% by its stress, with any steps made between relaxations in fixed cells.", "The space group and the ground state are the bulk crystal's, as are the sizes of the errors in the later notes, though their warnings about the method hold for the layer too."], "caution": "Some of these results are doubtful; see the notes after them.", "values": {"exfoliation_energy_meV_per_Å2": 18.2, "exfoliation_energy_meV_per_atom": 52, "layer_band_gap_eV": 1.58, "layer_gap_is_direct": false, "layer_least_direct_gap_eV": 2.41, "layer_valence_top_at": "a point near k = (0.08, 0.03)", "layer_conduction_bottom_at": "M", "layer_band_gap_hse06_eV": 2.07, "layer_ionisation_energy_eV": 6.02, "layer_electron_affinity_eV": 4.44, "layer_magnetic_order": "none", "layer_thickness_between_outermost_nuclei_Å": 4.54, "layer_strain_when_freed_percent": -0.2, "layer_spacing_in_the_crystal_Å": 7.67, "shortest_contact_between_layers_Å": 3.77}, "structure": {"free_layer": {"layer_group_in_its_standard_setting": "p-3m1", "cell": {"a": 3.619, "b": 3.619, "gamma": 120.0}, "columns": ["element", "x", "y", "height_Å"], "atoms": [["Ge", 0.0, 0.0, -1.222], ["Ge", 0.0, 0.0, 1.222], ["P", 0.3333, 0.6667, -2.269], ["P", 0.6667, 0.3333, 2.269]], "relaxed_in": "r²SCAN+rVV10"}, "bulk_crystal": {"cell": {"a": 3.626, "c": 23.023}, "sites": [["Ge", "6c", 0, 0, 0.0531], ["P", "6c", 0, 0, 0.2349]], "relaxed_in": "r²SCAN+rVV10", "starting_structure": "a calculated one from the Alexandria database"}}, "ground_state": {"method": "r²SCAN+rVV10", "program": "dft", "energy_above_hull_meV_per_atom": 18, "magnetic_order": "none"}, "notes_on_the_results": {"notes": ["Where the edges lie is less sure than the gap, since other valleys may come close.", "In HSE06, by the DFT code, at the same positions and without spin–orbit coupling, the layer's gap is 2.07 eV, indirect by 0.89 eV. The crystal's gap in HSE06 is 0.25 eV.", "The shortest contact between the crystal's layers is P–P, which may be partly a chemical bond, unlike those in the van der Waals crystals of our tests.", "The remaining notes are on the crystal's structure and ground state.", "The crystal lies 18 meV per atom above another structure of this formula, a measured one (COD 1562070) in space group C2/m.", "The ground state's bands, in r²SCAN+rVV10, touch or overlap only slightly, and that functional can close a real gap."]}, "run_times": {"this_property": ["r²SCAN+rVV10 single point, 5 runs (4 atoms): from 4 s (49 k-points, cell with vacuum) to 18 s (2,025 k-points) on 4 vCPUs (AMD EPYC), summing to 55 s.", "r²SCAN+rVV10 single point (4 atoms, 2,025 k-points): 15 s on 16 vCPUs (AMD EPYC).", "r²SCAN+rVV10 relaxation in a fixed cell, 3 runs (4 atoms, 225 k-points, cell with vacuum): from 8 s (3 steps) to 12 s (5 steps) on 4 vCPUs (AMD EPYC), summing to 30 s.", "r²SCAN+rVV10 single point with band energies, 2 runs (4 atoms, 49 k-points, cell with vacuum): 5 s (bands at 21 k-points) and 8 s (bands at 39 k-points) on 4 vCPUs (AMD EPYC).", "HSE06 single point with band energies (4 atoms, 98 k-points, bands at 3 k-points, cell with vacuum): 15 s on 16 vCPUs (AMD EPYC).", "HSE06 single point (4 atoms, 256 k-points): 9 s on 16 vCPUs (AMD EPYC).", "Together these used 17 vCPU-minutes."]}}